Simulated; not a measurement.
{"material": "R-3m PtCoO₂(0001) on P-3m1 PdTe₂(0001)", "family": "joints between two conductors", "design": {"substrate": "PdTe2", "film": "PtCoO2", "fit": 1}, "method": "One abrupt interface between two stoichiometric slabs in vacuum, at 0 K, with the film strained to the substrate. Indices are on the axes of each space group's standard setting. Each crystal was relaxed beforehand in r²SCAN+rVV10 in VASP. The learned potential PET-MAD ranked its faces and endings, and with D3 chose the arrangement, and but for magnetic metals and some other magnets set the film's thinning and inner displacements and each slab's far face, which DFT holds as they are. r²SCAN+rVV10 in our DFT code (PAW, 480 eV, dipole correction) relaxed up to 6 Å on each side of the interface, and the same atoms of each slab alone, for up to three pairs of endings. The values are those of the pair with the highest work of separation less the cost of its two cuts, which is the potential's less what the bare slabs gain in DFT.", "check_against_measurements": {"summary": "The works were compared with published values for 30 pairs. The 6 pairs of solid elements, whose values rest on estimated surface energies, were 0.27 J/m² off (root mean square), but the 24 of a metal on a carbide, nitride or boride, mostly measured as liquid drops and then raised by 28% (the median by which the solid metals' calculated surface energies exceed their liquids' measured surface tensions), were 1.3 J/m² too high on average, and their differences hardly beat predicting none (1.15 against 1.26 J/m²). The work functions of 41 faces, nearly all of elements, were 0.31 eV off, and 0.11 eV too low on average. Works between other compounds, and the distance, are unchecked. About a fifth of the library was added after this comparison: most of its magnets, ordered alloys and semimetals, every crystal of over 24 atoms, and those with Pr, Nd or a noble gas.", "properties": {"work of separation": {"bar": "missed, with an error in a change of 1.18 J/m², against a bar of 0.45 and 1.44 for predicting no change", "least_change_taken_as_resolved": "1.45 J/m²"}, "contact potential": {"bar": "missed, with an error in a change of 0.41 eV, against a bar of 0.30 and 0.82 for predicting no change", "least_change_taken_as_resolved": "0.45 eV"}}}, "warnings": ["Nothing tests how far the two crystals would react in time, or whether this interface could be grown. Other faces, endings or oxygen contents can give very different values."], "substrate": {"formula": "PdTe2", "space_group": "P-3m1", "lattice_lengths_A": [4.056, 4.056, 5.169], "face": "(0001)", "cells_in_the_ending": 1, "outer_planes_before_relaxing": "Te, Pd at 1.4 Å, Te at 2.7 Å", "on_the_relaxed_bare_face": "each element's outermost atom lies at a depth of 0.0 Å for Te and 1.4 Å for Pd", "bare_work_function_eV": 4.88}, "film": {"formula": "PtCoO2", "space_group": "R-3m", "lattice_lengths_A": [2.815, 2.815, 17.819], "face": "(0001)", "cells_in_the_ending": 1, "outer_planes_before_relaxing": "Pt, O at 2.0 Å, Co at 3.0 Å", "on_the_relaxed_bare_face": "each element's outermost atom lies at a depth of 0.0 Å for Pt, 2.1 Å for O and 3.1 Å for Co", "note": "The lattice lengths are the unstrained crystal's, and the bare levels the strained film's.", "bare_work_function_eV": 5.67}, "fit": "9 cells of PtCoO₂(0001) on 4 of PdTe₂(0001), with [11-20] along [11-20], in 57.0 Å² and 108 atoms; the film is strained by −4.0% and −4.0% in the plane and +1.8% along its normal", "values": {"work_of_separation_J_per_m2": 3.4, "shortest_distance_across_A": 2.52, "contact_potential_eV": 0.79}, "standard_errors": {}, "definitions": {"work_of_separation_J_per_m2": "The energy to part the interface into two relaxed slabs, with the film still strained.", "shortest_distance_across_A": "The shortest distance between an atom of the substrate and one of the film.", "contact_potential_eV": "The film's work function less the substrate's, on the bare faces that join."}, "search": ["the learned potential PET-MAD, with D3's dispersion, relaxed 32 placings of 2 pairs of endings, and has a work of separation of 3.03 J/m² for this one", "PdTe₂ ends, before relaxing and in one cell of its face, in Te, Pd at 1.4 Å, Te at 2.7 Å", "PtCoO₂ ends, before relaxing and in one cell of its face, in Pt, O at 2.0 Å, Co at 3.0 Å"], "other_endings": [], "bonding": "shortest distance across 2.52 Å (Pt–Te, the film's atom first); contacts within 1.17 times their covalent radii and 0.7 Å of both atoms' shortest: Pt–Te 17.6 per nm² at 2.52–3.10 Å", "structure": {"cell_A": [[8.111, 0.0, 0.0], [-4.056, 7.025, 0.0], [0.0, 0.0, 40.32]], "symbols": "Te Pd Te Te Pd Te Te Pd Te Te Pd Te Te Pd Te Te Pd Te Te Pd Te Te Pd Te Te Pd Te Te Pd Te Te Pd Te Te Pd Te O Co O Pt O Co O Pt O Co O Pt O Co O Pt O Co O Pt O Co O Pt O Co O Pt O Co O Pt O Co O Pt O Co O Pt O Co O Pt O Co O Pt O Co O Pt O Co O Pt O Co O Pt O Co O Pt O Co O Pt O Co O Pt", "substrate_atoms": 36, "positions_from_the_learned_potential_A": [[2.03, 1.17, 7.41], [4.05, 7.02, 8.77], [-0.0, 2.34, 10.12], [2.03, 1.17, 12.58], [0.0, 0.0, 13.95], [0.0, 2.34, 15.31], [1.97, 1.16, 17.72], [-4.02, 6.99, 19.16], [-0.07, 2.25, 20.61], [-0.0, 4.68, 7.41], [6.08, 3.51, 8.77], [-2.03, 5.85, 10.12], [0.0, 4.68, 12.58], [-2.03, 3.51, 13.95], [-2.03, 5.85, 15.31], [-0.03, 4.71, 17.7], [6.08, 3.5, 19.01], [-1.82, 5.77, 20.67], [6.08, 1.17, 7.41], [-0.0, 7.02, 8.77], [4.05, 2.34, 10.12], [6.08, 1.17, 12.58], [4.06, -0.0, 13.95], [4.06, 2.34, 15.31], [6.13, 1.16, 17.64], [4.06, 0.03, 19.0], [4.0, 2.4, 20.3], [4.05, 4.68, 7.41], [2.03, 3.51, 8.77], [2.02, 5.85, 10.12], [4.06, 4.68, 12.58], [2.03, 3.51, 13.95], [2.03, 5.85, 15.31], [4.05, 4.74, 17.72], [1.96, 3.55, 19.03], [2.03, 5.94, 20.57], [1.15, 4.11, 32.91], [2.5, 4.89, 31.99], [3.85, 5.67, 30.93], [3.85, 5.67, 28.96], [3.85, 5.67, 26.96], [1.15, 4.11, 25.96], [2.51, 4.86, 24.95], [2.49, 4.89, 22.85], [3.85, 4.11, 32.91], [5.2, 4.89, 31.99], [-1.56, 5.67, 30.93], [-1.56, 5.67, 28.96], [-1.55, 5.67, 26.96], [3.85, 4.1, 25.96], [5.18, 4.87, 24.96], [5.2, 4.9, 22.85], [-1.56, 4.11, 32.91], [-0.2, 4.89, 31.99], [1.15, 5.67, 30.93], [1.14, 5.67, 28.96], [1.15, 5.67, 26.96], [-1.56, 4.11, 25.95], [-0.19, 4.88, 24.96], [-0.26, 4.92, 22.77], [2.5, 1.77, 32.91], [3.85, 2.55, 31.99], [5.2, 3.33, 30.93], [5.2, 3.32, 28.96], [5.21, 3.32, 26.96], [2.5, 1.77, 25.96], [3.85, 2.55, 24.92], [3.87, 2.53, 22.8], [5.2, 1.77, 32.91], [6.55, 2.55, 31.99], [-0.2, 3.33, 30.93], [-0.21, 3.32, 28.96], [-0.21, 3.32, 26.96], [5.2, 1.77, 25.94], [6.53, 2.55, 24.94], [6.6, 2.53, 22.8], [-0.21, 1.77, 32.91], [1.15, 2.55, 31.99], [2.5, 3.33, 30.93], [2.5, 3.32, 28.96], [2.5, 3.33, 26.97], [-0.21, 1.77, 25.93], [1.17, 2.55, 24.95], [1.14, 2.55, 22.85], [-0.21, 6.45, 32.91], [5.2, 0.2, 31.99], [6.55, 0.98, 30.93], [6.55, 0.98, 28.96], [6.55, 0.99, 26.95], [-0.2, 6.45, 25.94], [5.19, 0.22, 24.93], [5.24, 0.16, 22.77], [2.5, 6.45, 32.91], [7.91, 0.2, 31.99], [1.15, 0.98, 30.93], [1.14, 0.98, 28.96], [1.14, 0.99, 26.96], [2.5, 6.45, 25.93], [7.91, 0.2, 24.94], [7.91, 0.23, 22.76], [-2.91, 6.45, 32.91], [2.5, 0.2, 31.99], [3.85, 0.98, 30.93], [3.85, 0.98, 28.96], [3.85, 0.98, 26.96], [-2.91, 6.45, 25.95], [2.5, 0.23, 24.96], [2.49, 0.19, 22.83]], "relaxed_positions_A": [[2.03, 1.17, 7.41], [4.05, 7.02, 8.77], [-0.0, 2.34, 10.12], [2.03, 1.17, 12.58], [0.0, 0.0, 13.95], [0.0, 2.34, 15.31], [1.97, 1.11, 17.71], [-4.02, 7.0, 19.27], [0.01, 2.37, 20.59], [-0.0, 4.68, 7.41], [6.08, 3.51, 8.77], [-2.03, 5.85, 10.12], [0.0, 4.68, 12.58], [-2.03, 3.51, 13.95], [-2.03, 5.85, 15.31], [0.02, 4.68, 17.67], [6.12, 3.5, 19.0], [-1.94, 5.81, 20.61], [6.08, 1.17, 7.41], [-0.0, 7.02, 8.77], [4.05, 2.34, 10.12], [6.08, 1.17, 12.58], [4.06, 0.0, 13.95], [4.06, 2.34, 15.31], [6.2, 1.11, 17.69], [4.08, -0.03, 19.0], [4.08, 2.33, 20.27], [4.05, 4.68, 7.41], [2.03, 3.51, 8.77], [2.02, 5.85, 10.12], [4.06, 4.68, 12.58], [2.03, 3.51, 13.95], [2.03, 5.85, 15.31], [4.08, 4.77, 17.72], [2.02, 3.52, 19.02], [2.0, 5.83, 20.6], [1.36, 3.92, 32.96], [2.71, 4.7, 32.03], [4.06, 5.48, 30.98], [4.06, 5.48, 29.0], [4.06, 5.48, 26.99], [1.35, 3.92, 25.97], [2.72, 4.68, 24.98], [2.69, 4.72, 22.83], [4.06, 3.92, 32.96], [5.42, 4.7, 32.03], [-1.34, 5.48, 30.98], [-1.35, 5.48, 29.0], [-1.35, 5.48, 26.99], [4.06, 3.91, 25.98], [5.4, 4.68, 24.97], [5.42, 4.72, 22.83], [-1.34, 3.92, 32.96], [0.01, 4.7, 32.03], [1.36, 5.48, 30.98], [1.36, 5.48, 29.0], [1.36, 5.48, 26.99], [-1.35, 3.92, 25.97], [0.0, 4.7, 24.98], [0.01, 4.7, 22.64], [2.71, 1.58, 32.96], [4.06, 2.36, 32.03], [5.42, 3.14, 30.98], [5.41, 3.13, 29.0], [5.41, 3.14, 27.0], [2.71, 1.58, 25.98], [4.06, 2.36, 24.95], [4.06, 2.35, 22.8], [5.42, 1.58, 32.96], [6.77, 2.36, 32.03], [0.01, 3.14, 30.98], [0.0, 3.13, 29.0], [0.0, 3.13, 26.99], [5.4, 1.58, 25.98], [6.74, 2.36, 24.97], [6.79, 2.35, 22.82], [0.01, 1.58, 32.96], [1.36, 2.36, 32.03], [2.71, 3.14, 30.98], [2.71, 3.13, 29.0], [2.71, 3.13, 27.0], [0.0, 1.58, 25.96], [1.37, 2.35, 24.97], [1.33, 2.36, 22.83], [0.01, 6.26, 32.96], [5.42, 0.01, 32.03], [6.77, 0.79, 30.98], [6.76, 0.79, 29.0], [6.76, 0.79, 26.99], [0.0, 6.25, 25.97], [5.4, 0.03, 24.97], [5.43, -0.01, 22.82], [2.71, 6.26, 32.96], [8.12, 0.01, 32.03], [1.36, 0.79, 30.98], [1.36, 0.79, 29.0], [1.35, 0.79, 26.99], [2.7, 6.26, 25.96], [8.11, 0.01, 24.97], [8.11, 0.02, 22.8], [-2.7, 6.26, 32.96], [2.71, 0.01, 32.03], [4.06, 0.79, 30.98], [4.06, 0.79, 29.0], [4.06, 0.79, 27.0], [-2.7, 6.26, 25.96], [2.71, 0.03, 24.97], [2.69, -0.01, 22.82]], "largest_force_eV_per_A": 0.035}, "run_times": ["structure search with the learned potential PET-MAD and D3 (108 atoms): 156 s on 16 vCPUs (AMD EPYC).", "r²SCAN+rVV10 relaxation of a slab in our DFT code, 3 runs (36 to 108 atoms): 23 to 345 s each on 16 vCPUs (AMD EPYC, Intel Xeon).", "r²SCAN+rVV10 single point of a slab in our DFT code, 3 runs (36 to 108 atoms): 91 to 658 s each on 16 vCPUs (AMD EPYC)."]}